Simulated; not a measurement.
{"series": "Ions by the loss of Br from HfCpBrₙ, in the gas", "what_changes": "the number of Br ligands, n", "about": "These values are gathered from the members' own records, and the series may have further members that aren't given here. A pair of members is compared in the methods that have both. The methods disagree on it if two put it in opposite orders, each by more than any stated margin, and it's otherwise too close to tell if one is within that margin. Signs are counted likewise. A percentage is null where the mean size is within the margin. Agreement between methods doesn't show that they're right.", "quantities": [{"quantity": "the threshold at 0 K of dissociative attachment, with the electron on what is lost, in eV", "methods_and_checks": ["A threshold is the least energy that an electron has to bring for the parts at rest, with no barrier or resonance calculated, and a negative one means that the step gives out energy. Single points in PySCF, in a triple-zeta basis with diffuse functions (quadruple zeta for CCSD(T)), on ωB97X-D3(BJ) structures, with a shared spin–orbit shift and, unless the value is vertical, zero-point energy. A member may never have been made. Each ion has the lowest form that any start reached. Other isomers weren't searched for, and may lie lower. Thresholds of attachment aren't checked against measurements."], "members": [{"member": "e⁻ + HfCpBr → HfCp + Br⁻", "note": "The methods disagree on the spin of HfCpBr: the triplet is lower in r²SCAN-D4, by up to 0.04 eV. The relaxed HfCpBr is taken as the singlet in every method. In ωB97M-V, HfCpBr is a mixture of spins (⟨S²⟩ is 0.48, against 0.00 for a pure singlet), and no energy is corrected for that. Its own record has more doubts.", "ωB97M-V": 1.52, "PBE0-D3(BJ)": 1.56, "r²SCAN-D4": 1.6, "B2GP-PLYP-D3(BJ)": 1.65, "CCSD(T)": 1.39}, {"member": "e⁻ + HfCpBr2 → HfCpBr + Br⁻", "note": "The methods disagree on the spin of HfCpBr: the triplet is lower in r²SCAN-D4, by up to 0.04 eV. The relaxed HfCpBr is taken as the singlet in every method. In ωB97M-V, HfCpBr is a mixture of spins (⟨S²⟩ is 0.48, against 0.00 for a pure singlet), and no energy is corrected for that.", "ωB97M-V": 1.21, "PBE0-D3(BJ)": 1.35, "r²SCAN-D4": 1.4, "B2GP-PLYP-D3(BJ)": 1.45, "CCSD(T)": 1.3}, {"member": "e⁻ + HfCpBr3 → HfCpBr2 + Br⁻", "ωB97M-V": 1.04, "PBE0-D3(BJ)": 1.06, "r²SCAN-D4": 1.02, "B2GP-PLYP-D3(BJ)": 1.24}], "agreement": {"margin": 0.05, "all methods": {"on_each_member's_sign": {"agree": 3, "disagree": 0}, "on_each_pair's_order": {"agree": 3, "disagree": 0}}, "PBE0-D3(BJ) against ωB97M-V": {"on_each_member's_sign": {"agree": 3, "disagree": 0}, "on_each_pair's_order": {"agree": 3, "disagree": 0}, "mean_difference": 0.0667, "mean_absolute_difference_as_percent_of_the_mean_size": 5.3, "mean_absolute_difference_in_changes_between_members_as_percent_of_their_mean_size": 25.0}, "r²SCAN-D4 against ωB97M-V": {"on_each_member's_sign": {"agree": 3, "disagree": 0}, "on_each_pair's_order": {"agree": 3, "disagree": 0}, "mean_difference": 0.0833, "mean_absolute_difference_as_percent_of_the_mean_size": 7.7, "mean_absolute_difference_in_changes_between_members_as_percent_of_their_mean_size": 43.7}, "B2GP-PLYP-D3(BJ) against ωB97M-V": {"on_each_member's_sign": {"agree": 3, "disagree": 0}, "on_each_pair's_order": {"agree": 3, "disagree": 0}, "mean_difference": 0.19, "mean_absolute_difference_as_percent_of_the_mean_size": 15.1, "mean_absolute_difference_in_changes_between_members_as_percent_of_their_mean_size": 22.9}, "CCSD(T) against ωB97M-V": {"on_each_member's_sign": {"agree": 2, "disagree": 0}, "on_each_pair's_order": {"agree": 1, "disagree": 0}, "mean_difference": -0.02, "mean_absolute_difference_as_percent_of_the_mean_size": 8.1, "mean_absolute_difference_in_changes_between_members_as_percent_of_their_mean_size": 71.0}}}, {"quantity": "the threshold at 0 K of dissociative ionisation, in eV", "methods_and_checks": ["A threshold is the least energy that an electron has to bring for the parts at rest, with no barrier or resonance calculated, and a negative one means that the step gives out energy. Single points in PySCF, in a triple-zeta basis with diffuse functions (quadruple zeta for CCSD(T)), on ωB97X-D3(BJ) structures, with a shared spin–orbit shift and, unless the value is vertical, zero-point energy. A member may never have been made. Each ion has the lowest form that any start reached. Other isomers weren't searched for, and may lie lower. The check that follows covers only the members that are marked as within it. On 16 measured thresholds of dissociative ionisation (of halomethanes, three hydrides and three carbonyls), ωB97M-V is off by a mean of 0.25 eV (2.1%), which passes the limit of 3% that was set beforehand, as do its trends."], "members": [{"member": "e⁻ + HfCpBr → HfCp⁺ + Br + 2 e⁻", "note": "The methods disagree on the spin of HfCpBr: the triplet is lower in r²SCAN-D4, by up to 0.04 eV. The relaxed HfCpBr is taken as the singlet in every method. The methods disagree on the spin of HfCp⁺: the triplet is lower in PBE0-D3(BJ) and r²SCAN-D4, by up to 0.08 eV. The relaxed HfCp⁺ is taken as the singlet in every method. Its own record has more doubts.", "ωB97M-V": 10.72, "PBE0-D3(BJ)": 10.72, "r²SCAN-D4": 10.83, "B2GP-PLYP-D3(BJ)": 10.82, "CCSD(T)": 10.81}, {"member": "e⁻ + HfCpBr2 → HfCpBr⁺ + Br + 2 e⁻", "ωB97M-V": 10.97, "PBE0-D3(BJ)": 11.0, "r²SCAN-D4": 11.13, "B2GP-PLYP-D3(BJ)": 11.1, "CCSD(T)": 11.08}, {"member": "e⁻ + HfCpBr3 → HfCpBr2⁺ + Br + 2 e⁻", "ωB97M-V": 10.95, "PBE0-D3(BJ)": 11.0, "r²SCAN-D4": 11.1, "B2GP-PLYP-D3(BJ)": 11.1}], "agreement": {"margin": 0.05, "all methods": {"on_each_member's_sign": {"agree": 3, "disagree": 0}, "on_each_pair's_order": {"agree": 2, "disagree": 0, "too_close_to_tell": 1}}, "PBE0-D3(BJ) against ωB97M-V": {"on_each_member's_sign": {"agree": 3, "disagree": 0}, "on_each_pair's_order": {"agree": 2, "disagree": 0, "too_close_to_tell": 1}, "mean_difference": 0.0267, "mean_absolute_difference_as_percent_of_the_mean_size": 0.2, "mean_absolute_difference_in_changes_between_members_as_percent_of_their_mean_size": 20.0}, "r²SCAN-D4 against ωB97M-V": {"on_each_member's_sign": {"agree": 3, "disagree": 0}, "on_each_pair's_order": {"agree": 2, "disagree": 0, "too_close_to_tell": 1}, "mean_difference": 0.14, "mean_absolute_difference_as_percent_of_the_mean_size": 1.3, "mean_absolute_difference_in_changes_between_members_as_percent_of_their_mean_size": 20.0}, "B2GP-PLYP-D3(BJ) against ωB97M-V": {"on_each_member's_sign": {"agree": 3, "disagree": 0}, "on_each_pair's_order": {"agree": 2, "disagree": 0, "too_close_to_tell": 1}, "mean_difference": 0.127, "mean_absolute_difference_as_percent_of_the_mean_size": 1.2, "mean_absolute_difference_in_changes_between_members_as_percent_of_their_mean_size": 20.0}, "CCSD(T) against ωB97M-V": {"on_each_member's_sign": {"agree": 2, "disagree": 0}, "on_each_pair's_order": {"agree": 1, "disagree": 0}, "mean_difference": 0.1, "mean_absolute_difference_as_percent_of_the_mean_size": 0.9, "mean_absolute_difference_in_changes_between_members_as_percent_of_their_mean_size": 8.0}}}, {"quantity": "the threshold at 0 K of dissociative attachment, with the electron on what remains, in eV", "methods_and_checks": ["A threshold is the least energy that an electron has to bring for the parts at rest, with no barrier or resonance calculated, and a negative one means that the step gives out energy. Single points in PySCF, in a triple-zeta basis with diffuse functions (quadruple zeta for CCSD(T)), on ωB97X-D3(BJ) structures, with a shared spin–orbit shift and, unless the value is vertical, zero-point energy. A member may never have been made. Each ion has the lowest form that any start reached. Other isomers weren't searched for, and may lie lower. Thresholds of attachment aren't checked against measurements."], "members": [{"member": "e⁻ + HfCpBr → HfCp⁻ + Br", "note": "The methods disagree on the spin of HfCpBr: the triplet is lower in r²SCAN-D4, by up to 0.04 eV. The relaxed HfCpBr is taken as the singlet in every method. In ωB97M-V, HfCpBr is a mixture of spins (⟨S²⟩ is 0.48, against 0.00 for a pure singlet), and no energy is corrected for that. Its own record has more doubts.", "ωB97M-V": 4.52, "PBE0-D3(BJ)": 4.33, "r²SCAN-D4": 4.39, "B2GP-PLYP-D3(BJ)": 4.59, "CCSD(T)": 4.26}, {"member": "e⁻ + HfCpBr2 → HfCpBr⁻ + Br", "ωB97M-V": 3.78, "PBE0-D3(BJ)": 3.94, "r²SCAN-D4": 4.0, "B2GP-PLYP-D3(BJ)": 3.92, "CCSD(T)": 3.72}, {"member": "e⁻ + HfCpBr3 → HfCpBr2⁻ + Br", "note": "The methods disagree on the spin of HfCpBr2⁻: the triplet is lower in PBE0-D3(BJ) and r²SCAN-D4, by up to 0.10 eV. The relaxed HfCpBr2⁻ is taken as the singlet in every method.", "ωB97M-V": 3.44, "PBE0-D3(BJ)": 3.55, "r²SCAN-D4": 3.6, "B2GP-PLYP-D3(BJ)": 3.61}], "agreement": {"margin": 0.05, "all methods": {"on_each_member's_sign": {"agree": 3, "disagree": 0}, "on_each_pair's_order": {"agree": 3, "disagree": 0}}, "PBE0-D3(BJ) against ωB97M-V": {"on_each_member's_sign": {"agree": 3, "disagree": 0}, "on_each_pair's_order": {"agree": 3, "disagree": 0}, "mean_difference": 0.0267, "mean_absolute_difference_as_percent_of_the_mean_size": 3.9, "mean_absolute_difference_in_changes_between_members_as_percent_of_their_mean_size": 32.4}, "r²SCAN-D4 against ωB97M-V": {"on_each_member's_sign": {"agree": 3, "disagree": 0}, "on_each_pair's_order": {"agree": 3, "disagree": 0}, "mean_difference": 0.0833, "mean_absolute_difference_as_percent_of_the_mean_size": 4.3, "mean_absolute_difference_in_changes_between_members_as_percent_of_their_mean_size": 32.4}, "B2GP-PLYP-D3(BJ) against ωB97M-V": {"on_each_member's_sign": {"agree": 3, "disagree": 0}, "on_each_pair's_order": {"agree": 3, "disagree": 0}, "mean_difference": 0.127, "mean_absolute_difference_as_percent_of_the_mean_size": 3.2, "mean_absolute_difference_in_changes_between_members_as_percent_of_their_mean_size": 9.3}, "CCSD(T) against ωB97M-V": {"on_each_member's_sign": {"agree": 2, "disagree": 0}, "on_each_pair's_order": {"agree": 1, "disagree": 0}, "mean_difference": -0.16, "mean_absolute_difference_as_percent_of_the_mean_size": 3.9, "mean_absolute_difference_in_changes_between_members_as_percent_of_their_mean_size": 27.0}}}]}